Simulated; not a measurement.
{"formula": "K2LiInAs2", "space_group": "Cmce", "property": "point defect", "of": {"defect": "As vacancy", "site": ["As", "8f", 0, 0.0984, 0.2312]}, "method": {"name": "r²SCAN+rVV10 supercell at one k-point, searched from several starting structures in PBEsol, corrected for its size, and set against HSE06's band edges", "program": "VASP 6.6.1, with our DFT code for the band edges and the permittivity, and pydefect 0.10.1 for the correction", "known_error": "Seven anion vacancies' levels were 0.6 eV from measured ones on average; formation energies were 0.5 eV off for Schottky and Frenkel pairs, nearly all in halides, and a like calculation of neutral oxygen vacancies was 0.8 eV off."}, "notes": ["Charges from +3 to −1 were calculated, in a supercell of 48 atoms whose images lie 11.9 Å apart. There, at one mean-value k-point, away from Γ, VASP relaxed 14 defect structures with PBEsol, and then, with r²SCAN+rVV10, the best at each charge that the defect held. A relaxation stops, often at its first step in the second functional, once it is predicted to gain under 4 meV more in the first or 8 meV in the second, and that gain is counted. One that runs out of steps may have up to 50 meV left. The size correction (after Kumagai and Oba) uses a static permittivity of 9.0 to 14.0 by axis. Of two sites it is on the one that is lowest at a charge of +3, by 0.04 eV in PBEsol. Its other charges were started only there, and on another site its levels may differ.", "The remaining notes are on the crystal's structure and ground state.", "The gap in r²SCAN+rVV10 is typically 20 to 30% too narrow, by our tests."], "caution": "Some of these results are doubtful; see the notes after them.", "values": {"host_band_gap_eV": 1.42, "stable_charges": [1, 0, -1], "further_charges_may_be_stable": true, "transition_levels": [{"charges": "+1/0", "above_valence_band_eV": 1.04, "below_conduction_band_eV": 0.37}, {"charges": "0/-1", "above_valence_band_eV": 1.24, "below_conduction_band_eV": 0.17}], "formation_energy_with_fermi_level_at_valence_band_top_eV": {"+3": 0.69, "+2": 0.28, "+1": 0.16, "0": 1.2, "-1": 2.44}, "formation_energy_with_fermi_level_in_mid_gap_eV": 0.86, "growth_for_these_energies": {"favours_the_defect": "most", "chemical_potentials_from_elements_at_0_K_eV": {"As": -1.63}, "in_equilibrium_with": ["solid K₃As from the Materials Project", "solid K₈In₁₁ from the Materials Project", "solid KLi₂As from the Materials Project"]}, "opposite_growth": {"chemical_potentials_from_elements_at_0_K_eV": {"As": -0.11}, "in_equilibrium_with": ["solid Li₃As from the Materials Project", "solid InAs from the Materials Project", "solid K₃As₇ from the Materials Project"], "adds_to_formation_energy_eV": 1.52}, "unpaired_electrons": {"+1": 0, "0": 1, "-1": 0}, "capture_of_a_carrier": {"charge_before": 0, "captures": "hole", "zero_phonon_line_eV": 1.04, "relaxation_energy_eV": 0.33, "mean_phonon_energy_meV": 19, "huang_rhys_factor": 17.5, "classical_barrier_to_nonradiative_capture_eV": 0.39, "emission_peak_if_radiative_eV": 0.72, "emission_width_at_300_K_eV": 0.31}}, "structure": {"cell": {"a": 12.818, "b": 15.461, "c": 6.367}, "sites": [["K", "8e", 0.25, 0.1766, 0.25], ["K", "8f", 0, 0.1741, 0.7263], ["Li", "8d", 0.3805, 0, 0], ["In", "8d", 0.1319, 0, 0], ["As", "8e", 0.25, 0.3987, 0.25], ["As", "8f", 0, 0.0984, 0.2312]], "relaxed_in": "r²SCAN+rVV10", "starting_structure": "a measured one from the Crystallography Open Database"}, "ground_state": {"method": "r²SCAN+rVV10", "program": "our DFT code", "energy_above_hull_meV_per_atom": 0, "magnetic_order": "none"}, "notes_on_the_results": {"notes": ["Aligned by the mean electrostatic potential, HSE06's valence-band top lies 0.18 eV below r²SCAN+rVV10's, and its conduction-band bottom 0.08 eV above r²SCAN+rVV10's, whose gap is 1.15 eV with the supercell's settings. Unless it is said below, a deep level stays put while those edges move, so its depth changes by that edge's shift.", "At a charge of +1, its 2 nearest In (at first 2.71 Å away) move about 0.15 Å inwards, and its 2 nearest Li (at first 2.75 Å away) move about 0.2 Å outwards. At a charge of 0, with one unpaired electron and 55% of the atoms' spin on two In and two As, its 2 nearest In (at first 2.71 Å away) move about 0.25 Å inwards, and its 2 nearest Li (at first 2.75 Å away) move about 0.15 Å outwards. At a charge of −1, its 2 nearest In (at first 2.71 Å away) move about 0.35 Å inwards, and its 2 nearest Li (at first 2.75 Å away) move about 0.2 Å outwards.", "At a charge of +3 it or the atoms near it can rearrange, but the best such structure that was found misses being stable by 0.53 eV where it comes nearest: its 2 nearest In (at first 2.71 Å away) move about 0.3 Å outwards, and its 2 nearest Li (at first 2.75 Å away) move about 0.3 Å outwards.", "At a charge of 0 the defect can capture a hole from the valence-band top, which frees 1.04 eV. The atoms then move, by 4.4 amu^½ Å in mass-weighted distance, and give 0.33 eV to phonons, so the emission peaks at 0.72 eV. Of that relaxation, 0.08 eV is the correction for the cell's size, mostly for the ions' polarisation beyond it. The motion and its forces are only those within the cell. By the forces that set off that motion, the phonons' mean energy is 19 meV, and so the Huang–Rhys factor is 17. That makes the band 0.19 eV wide at half its height in the cold, and 0.31 eV at 300 K. The two states' parabolas cross 0.39 eV up, which is the classical barrier to capture without light. Any error in HSE06's gap passes into these energies. Stiff modes rule the phonons' mean energy, so the Huang–Rhys factor is a lower bound. In our tests in GaN, this method's emission peaks were 0.15 to 0.9 eV too low.", "A separate search, for the crystal's doping limits, found this defect lower, with a formation energy at the valence-band top of 2.29 eV at a charge of −1, though perhaps on another site. So a stable charge or a level may be missing or wrong here.", "The charge 0 is stable by only 0.10 eV, which is within this method's error, so it may not be stable at all."]}, "run_times": {"this_property": ["Our DFT code, r²SCAN single point (24 atoms, 16 k-points): 22 s on 4 vCPUs (AMD EPYC).", "Our DFT code, r²SCAN single point (24 atoms, 72 k-points): 12 s on 16 vCPUs (AMD EPYC).", "Our DFT code, r²SCAN single point with band energies (24 atoms, 16 k-points, bands at 31 k-points): 12 s on 16 vCPUs (AMD EPYC).", "Our DFT code, r²SCAN single point with band energies, 3 runs (24 atoms, 16 k-points): from 27 s (bands at 9 k-points) to 31 s (bands at 5 k-points) on 4 vCPUs (AMD EPYC), summing to 86 s.", "Our DFT code, HSE06 single point with band energies (24 atoms, 45 k-points, bands at 1 k-point): 5.1 min on 32 vCPUs (AMD EPYC).", "Our DFT code, r²SCAN single point with band energies (24 atoms, 45 k-points, bands at 4 k-points): 12 s on 16 vCPUs (AMD EPYC).", "Our DFT code, r²SCAN DFPT Γ-point phonons, permittivity and Born charges with their ground state (24 atoms, 45 k-points, further k-points of its own for the field's response): 2.9 min on 16 vCPUs (AMD EPYC).", "pydefect, finite-size charge corrections, 17 runs: 1 to 2 s each on 4 vCPUs, summing to 31 s.", "Its runs, timed or not, include those on the perfect crystal, and any on an element, but not those behind its hull of competing phases."]}}